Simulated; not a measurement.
{"formula": "K3Ce2AcS6", "space_group": "C2/m", "property": "magnetic ordering temperature, exchange couplings and magnons", "method": {"name": "r²SCAN+rVV10 fit to collinear orders' energies, with a classical Monte Carlo", "program": "The DFT code and UppASD 6.0.2", "known_error": "Our tests had too few crystals with such spins to give its error."}, "notes": ["These values belong to the calculated collinear order, which may well not be the real one, and another order would have others.", "The couplings are from the energies of collinear orders, with the relaxed crystal held. 16 runs were made, in cells of up to 24 atoms. The k-meshes have 18 to 27 points.", "The Curie–Weiss temperature is much rougher than an ordering temperature, and can have the wrong sign where couplings compete.", "With the same couplings, quantum spins S would have mean-field and Curie–Weiss temperatures (S + 1)/S times as large as these classical ones.", "The remaining notes are on the crystal's structure and ground state.", "r²SCAN leaves the 4f electron of trivalent Ce at the Fermi level, which can make an insulator a metal. A partly filled 4f shell has several states in r²SCAN, and a calculation can end in one that is up to 0.1 eV per atom above the lowest.", "r²SCAN+rVV10 can choose the wrong magnetic order, or give one to a crystal that really has none."], "caution": "Some of these results are doubtful; see the notes after them.", "structure": {"cell": {"a": 7.419, "b": 12.852, "c": 7.678, "beta": 108.81}, "sites": [["K", "2a", 0, 0, 0], ["K", "4g", 0, 0.3337, 0], ["Ce", "4h", 0, 0.1667, 0.5], ["Ac", "2d", 0, 0.5, 0.5], ["S", "4i", 0.2276, 0, 0.7132], ["S", "8j", 0.2427, 0.3282, 0.7125]], "relaxed_in": "r²SCAN+rVV10", "starting_structure": "a calculated one from the Alexandria database"}, "values": {"neel_temperature_K": null}, "ground_state": {"method": "r²SCAN+rVV10", "program": "dft", "energy_above_hull_meV_per_atom": 4, "magnetic_order": "antiferromagnetic", "kind_of_order_is_decided_in_this_method": false}, "notes_on_the_results": {"notes": ["Because of the f moments of Ce, none of the figures below is given as a value.", "They are fitted to E = −Σ J e·e over pairs of unit vectors, so a positive J favours parallel spins. There are 7 couplings, out to 8.6 Å, which take in those of longer bonds. The fit has no separate term for one bond within that reach, at 8.57 Å, so its coupling is either missing or taken in by others. The fit misses the energies by 0.00 meV per spin, where those energies span 0.31 meV per spin. The spins are Ce 1.0 μB, by the orders' net moments. Spin–orbit coupling is left out, and the functional describes the f moments of Ce badly, so what follows may be far from the truth.", "The chief couplings in meV, each with the first atom's number of such neighbours and how their spins lie: Ce–Ce −0.07 (2 at 4.28 Å, opposed), −0.06 (1 at 4.28 Å, opposed), +0.04 (6 at 7.42 Å, parallel), 0.00 (4 at 7.68 Å, half opposed), −0.02 (1 at 8.57 Å, opposed).", "All of one atom's couplings add up to: Ce +0.47 meV. In such a sum each counts as positive where it favours this order. In the model, parallel spins lie 0.22 meV per spin above this order, with the structure held.", "In the model this order is stable against every small turn, so no spiral, canting or other order lies lower.", "In a classical Monte Carlo (UppASD) it orders at 1.0 K, against 1.8 K in mean field. In one direction its order has next to no stiffness, since its layers or chains are hardly coupled or since couplings cancel, and a lone layer or chain of such spins never quite orders. So the Monte Carlo's figure is only an estimate: the temperature at which the order spreads across the finite sample that was simulated, or across one of its layers. Whether and where the real crystal orders would depend on its anisotropy and on quantum fluctuations, which are left out. The Curie–Weiss temperature is +0.12 K for these classical spins.", "Magnons, by UppASD's linear spin-wave theory without anisotropy: their band is 1.2 meV wide, and long waves travel at 0.45 km/s in the fastest direction. The long waves' speed in the slowest direction couldn't be settled.", "The remaining notes are on the crystal's structure and ground state.", "The magnetic order is undecided, since the lowest states are too close to rank with confidence.", "The gap depends on the order: in r²SCAN+rVV10 and on the same k-points, another state, with a net moment of 2.0 μB per formula unit, has a gap that is 0.11 eV narrower.", "Beside the open 4f shell of trivalent Ce, the gap in r²SCAN+rVV10 usually opens at the 4f levels, and one of this size was typically a third of HSE06's in our tests."]}, "run_times": {"this_property": ["r²SCAN+rVV10 single point, 2 runs (12 atoms, 3×3×3 k-mesh, spin-polarised): 1.8 to 2.9 min each on 4 vCPUs (Intel Xeon).", "r²SCAN+rVV10 single point, 14 runs (24 atoms, spin-polarised): from 55 s (20 k-points) to 3.0 min (18 k-points) on 16 vCPUs (Intel Xeon), summing to 24 min.", "UppASD, classical Heisenberg Monte Carlo temperature scan with the model's ground state and spin waves (2 spins and 14 couplings per cell, supercells of some thousands of spins): 31 s on 16 vCPUs (AMD EPYC).", "Together these used 6.8 vCPU-hours."]}}